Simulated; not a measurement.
{"series": "The ions of Hf(NHMe)₄₋ₙ(OMe)ₙ, in the gas", "what_changes": "the number of NHMe ligands that OMe replaces, n", "about": "These values are gathered from the members' own records, and the series may have further members that aren't given here. A pair of members is compared in the methods that have both. The methods disagree on it if two put it in opposite orders, each by more than any stated margin, and it's otherwise too close to tell if one is within that margin. Signs are counted likewise. A percentage is null where the mean size is within the margin. Agreement between methods doesn't show that they're right.", "quantities": [{"quantity": "the vertical ionisation energy, in eV", "methods_and_checks": ["Single points in PySCF, in a triple-zeta basis with diffuse functions (quadruple zeta for CCSD(T)), on ωB97X-D3(BJ) structures, with a shared spin–orbit shift and, unless the value is vertical, zero-point energy. A member may never have been made. The check that follows covers only the members that are marked as within it. On 24 measured vertical ionisation energies of transition metals' compounds (d⁰ and d¹⁰ halides and oxides, metallocenes and two carbonyls), ωB97M-V is off by a mean of 0.22 eV (2.3%), which passes the limit of 5% that was set beforehand, as do its trends."], "members": [{"member": "Hf(NHMe)4", "ωB97M-V": 8.1, "PBE0-D3(BJ)": 7.59, "r²SCAN-D4": 7.28, "B2GP-PLYP-D3(BJ)": 8.06}, {"member": "Hf(NHMe)(OMe)3", "ωB97M-V": 8.22, "PBE0-D3(BJ)": 7.98, "r²SCAN-D4": 7.74, "B2GP-PLYP-D3(BJ)": 8.17}, {"member": "Hf(OMe)4", "ωB97M-V": 9.69, "PBE0-D3(BJ)": 9.04, "r²SCAN-D4": 8.54, "B2GP-PLYP-D3(BJ)": 9.45}], "agreement": {"margin": 0.05, "all methods": {"on_each_member's_sign": {"agree": 3, "disagree": 0}, "on_each_pair's_order": {"agree": 3, "disagree": 0}}, "PBE0-D3(BJ) against ωB97M-V": {"on_each_member's_sign": {"agree": 3, "disagree": 0}, "on_each_pair's_order": {"agree": 3, "disagree": 0}, "mean_difference": -0.467, "mean_absolute_difference_as_percent_of_the_mean_size": 5.4, "mean_absolute_difference_in_changes_between_members_as_percent_of_their_mean_size": 25.8}, "r²SCAN-D4 against ωB97M-V": {"on_each_member's_sign": {"agree": 3, "disagree": 0}, "on_each_pair's_order": {"agree": 3, "disagree": 0}, "mean_difference": -0.817, "mean_absolute_difference_as_percent_of_the_mean_size": 9.4, "mean_absolute_difference_in_changes_between_members_as_percent_of_their_mean_size": 42.1}, "B2GP-PLYP-D3(BJ) against ωB97M-V": {"on_each_member's_sign": {"agree": 3, "disagree": 0}, "on_each_pair's_order": {"agree": 3, "disagree": 0}, "mean_difference": -0.11, "mean_absolute_difference_as_percent_of_the_mean_size": 1.3, "mean_absolute_difference_in_changes_between_members_as_percent_of_their_mean_size": 12.6}}}, {"quantity": "the adiabatic ionisation energy, in eV", "methods_and_checks": ["Single points in PySCF, in a triple-zeta basis with diffuse functions (quadruple zeta for CCSD(T)), on ωB97X-D3(BJ) structures, with a shared spin–orbit shift and, unless the value is vertical, zero-point energy. A member may never have been made. Each ion has the lowest form that any start reached. Other isomers weren't searched for, and may lie lower. The check that follows covers only the members that are marked as within it. On 23 measured adiabatic ionisation energies of transition metals' compounds (small oxides, carbonyls, Cp compounds and three monofluorides), ωB97M-V is off by a mean of 0.22 eV (2.9%), which passes the limit of 5% that was set beforehand, as do its trends."], "members": [{"member": "Hf(NHMe)4", "ωB97M-V": 7.4, "PBE0-D3(BJ)": 7.16, "r²SCAN-D4": 6.99, "B2GP-PLYP-D3(BJ)": 7.34}, {"member": "Hf(NHMe)(OMe)3", "ωB97M-V": 7.64, "PBE0-D3(BJ)": 7.5, "r²SCAN-D4": 7.38, "B2GP-PLYP-D3(BJ)": 7.58}, {"member": "Hf(OMe)4", "note": "In r²SCAN-D4 the adiabatic ionisation energy is above the vertical one, by up to 0.23 eV in electronic energy, which a method's own lowest structures and states couldn't give. These are single points on ωB97X-D3(BJ)'s, so at least one of the two values is poor there.", "ωB97M-V": 9.12, "PBE0-D3(BJ)": 8.94, "r²SCAN-D4": 8.75, "B2GP-PLYP-D3(BJ)": 9.17}], "agreement": {"margin": 0.05, "all methods": {"on_each_member's_sign": {"agree": 3, "disagree": 0}, "on_each_pair's_order": {"agree": 3, "disagree": 0}}, "PBE0-D3(BJ) against ωB97M-V": {"on_each_member's_sign": {"agree": 3, "disagree": 0}, "on_each_pair's_order": {"agree": 3, "disagree": 0}, "mean_difference": -0.187, "mean_absolute_difference_as_percent_of_the_mean_size": 2.3, "mean_absolute_difference_in_changes_between_members_as_percent_of_their_mean_size": 5.8}, "r²SCAN-D4 against ωB97M-V": {"on_each_member's_sign": {"agree": 3, "disagree": 0}, "on_each_pair's_order": {"agree": 3, "disagree": 0}, "mean_difference": -0.347, "mean_absolute_difference_as_percent_of_the_mean_size": 4.3, "mean_absolute_difference_in_changes_between_members_as_percent_of_their_mean_size": 8.7}, "B2GP-PLYP-D3(BJ) against ωB97M-V": {"on_each_member's_sign": {"agree": 3, "disagree": 0}, "on_each_pair's_order": {"agree": 3, "disagree": 0}, "mean_difference": -0.0233, "mean_absolute_difference_as_percent_of_the_mean_size": 0.7, "mean_absolute_difference_in_changes_between_members_as_percent_of_their_mean_size": 6.4}}}, {"quantity": "the adiabatic electron affinity, in eV", "methods_and_checks": ["Single points in PySCF, in a triple-zeta basis with diffuse functions (quadruple zeta for CCSD(T)), on ωB97X-D3(BJ) structures, with a shared spin–orbit shift and, unless the value is vertical, zero-point energy. A member may never have been made. Each ion has the lowest form that any start reached. Other isomers weren't searched for, and may lie lower. The check that follows covers only the members that are marked as within it. On 36 measured adiabatic electron affinities of transition metals' compounds (mostly oxides and carbonyls, with only two halides), ωB97M-V is off by a mean of 0.20 eV (9.8%), which passes the limit of 12% that was set beforehand, as do its trends."], "members": [{"member": "Hf(NHMe)4", "note": "No form of Hf(NHMe)4⁻ was found that holds its electron and lies less than 1 eV above Hf(NHMe)4, in ωB97X-D3(BJ) and without zero-point energy."}, {"member": "Hf(NHMe)(OMe)3", "note": "In ωB97M-V the anion lies above the neutral and a free electron, so it's at best metastable.", "ωB97M-V": -0.66, "PBE0-D3(BJ)": -0.51, "r²SCAN-D4": -0.45, "B2GP-PLYP-D3(BJ)": -0.62}, {"member": "Hf(OMe)4", "note": "In ωB97M-V the anion lies above the neutral and a free electron, so it's at best metastable.", "ωB97M-V": -0.78, "PBE0-D3(BJ)": -0.71, "r²SCAN-D4": -0.61, "B2GP-PLYP-D3(BJ)": -0.82, "CCSD(T)": -0.72}], "agreement": {"margin": 0.05, "all methods": {"on_each_member's_sign": {"agree": 2, "disagree": 0}, "on_each_pair's_order": {"agree": 1, "disagree": 0}}, "PBE0-D3(BJ) against ωB97M-V": {"on_each_member's_sign": {"agree": 2, "disagree": 0}, "on_each_pair's_order": {"agree": 1, "disagree": 0}, "mean_difference": 0.11, "mean_absolute_difference_as_percent_of_the_mean_size": 15.3, "mean_absolute_difference_in_changes_between_members_as_percent_of_their_mean_size": 66.7}, "r²SCAN-D4 against ωB97M-V": {"on_each_member's_sign": {"agree": 2, "disagree": 0}, "on_each_pair's_order": {"agree": 1, "disagree": 0}, "mean_difference": 0.19, "mean_absolute_difference_as_percent_of_the_mean_size": 26.4, "mean_absolute_difference_in_changes_between_members_as_percent_of_their_mean_size": 33.3}, "B2GP-PLYP-D3(BJ) against ωB97M-V": {"on_each_member's_sign": {"agree": 2, "disagree": 0}, "on_each_pair's_order": {"agree": 1, "disagree": 0}, "mean_difference": 0.0, "mean_absolute_difference_as_percent_of_the_mean_size": 5.6, "mean_absolute_difference_in_changes_between_members_as_percent_of_their_mean_size": 66.7}}}, {"quantity": "the peak of the total cross section for ionisation by electrons, in Å²", "methods_and_checks": ["The binary-encounter-Bethe (BEB) model, on PySCF's Hartree–Fock orbitals with its threshold moved to DFT's ionisation energy, or on G₀W₀'s levels from ωB97X-D3(BJ). Both have core potentials beyond Ne. On 1 measured peak cross section of a transition metal's compound, BEB on Hartree–Fock's levels is off by 0.30 Å² (2.0%), but that is too few to judge."], "members": [{"member": "Hf(NHMe)4", "BEB on Hartree–Fock's levels": 25.7, "BEB on G₀W₀'s levels": 29.0}, {"member": "Hf(NHMe)(OMe)3", "BEB on Hartree–Fock's levels": 21.9, "BEB on G₀W₀'s levels": 25.4}, {"member": "Hf(OMe)4", "BEB on Hartree–Fock's levels": 21.5, "BEB on G₀W₀'s levels": 24.3}], "agreement": {"BEB on G₀W₀'s levels against BEB on Hartree–Fock's levels": {"on_each_member's_sign": {"agree": 3, "disagree": 0}, "on_each_pair's_order": {"agree": 3, "disagree": 0}, "mean_difference": 3.2, "mean_absolute_difference_as_percent_of_the_mean_size": 13.9, "mean_absolute_difference_in_changes_between_members_as_percent_of_their_mean_size": 16.7}}}, {"quantity": "the mean static electronic polarisability, in Å³", "methods_and_checks": ["ωB97M-V without its VV10 term, in PySCF, with all electrons in x2c-TZVPPall and diffuse functions. The polarisability is the electronic part alone, from the dipole in small static fields. The check that follows covers only the members that are marked as within it. On 16 measured polarisabilities (of hydrides, halides, three metallocenes and OsO4), ωB97M-V is off by a mean of 0.31 Å³ (3.6%), which passes the limit of 6% that was set beforehand, as do its trends."], "members": [{"member": "Hf(NHMe)4", "ωB97M-V": 19.3}, {"member": "Hf(NHMe)(OMe)3", "ωB97M-V": 17.3}, {"member": "Hf(OMe)4", "ωB97M-V": 16.7}]}]}